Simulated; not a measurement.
{"formula": "Nb2Mn3Pt", "space_group": "R-3m", "property": "magnetocrystalline anisotropy and orbital moments", "method": {"name": "r²SCAN with spin–orbit coupling, in the projected form, by second variation, summed by tetrahedra, without the spins' canting", "program": "dft", "known_error": "On 20 ferromagnetic metals in our tests, given their measured structures and orders, it had the measured easy direction for 16 and the anisotropy constant within a factor of two for 10, but another order can reverse its sign. r²SCAN has no unique form for spins that can tilt. On 60 random magnets with small cells, in the DFT code but with smearing, older PAW data and coarser k-meshes, the spin–orbit part in its multicollinear form, which we trust less, differed from the projected form's by a median of 21%, and had the other sign for 6."}, "notes": ["With so heavy an element, second variation can be a third off a self-consistent result.", "The anisotropy is for 0 K, and includes the dipolar energy. We haven't tested the orbital moments against measurements.", "The remaining notes are on the crystal's structure and ground state.", "A non-collinear magnetic order, of which none was calculated, may be lower.", "r²SCAN can give a metal moments that are too large, or that the real one lacks, and can choose the wrong order.", "r²SCAN's large moments on Mn made several metals' volumes over 5% too large in our tests."], "caution": "The crystal's structure or ground state is in some doubt; see the notes after the results.", "values": {"anisotropy_constant_MJ_per_m3": 2.66, "anisotropy_energy_meV_per_magnetic_atom": 0.51, "easy_axis": "a", "hard_axis": "[0.50 1 0.72]", "direction_is_clear_of_the_k_point_error": true, "orbital_moments_μB": {"spins along a": {"Nb": -0.001, "Mn": 0.028}, "spins along [0.50 1 −0.17]": {"Nb": -0.004, "Mn": 0.024}}}, "structure": {"cell": {"a": 5.04, "c": 12.527}, "sites": [["Nb", "6c", 0, 0, 0.3763], ["Mn", "9d", 0.5, 0, 0.5], ["Pt", "3a", 0, 0, 0]], "relaxed_in": "r²SCAN", "starting_structure": "a calculated one from the Alexandria database"}, "ground_state": {"method": "r²SCAN", "program": "dft", "energy_above_hull_meV_per_atom": null, "magnetic_order": "antiferromagnetic"}, "notes_on_the_results": {"notes": ["In the calculated order, spins are opposed in 2/3 of the Mn–Mn pairs at 2.52 Å. The real crystal's pattern can be another.", "Spin–orbit coupling is added to the collinear state by second variation. In r²SCAN the spin moments within atomic spheres are Nb ±0.09; Mn ±3.27 and ±3.22 μB.", "The easiest direction is a. Spins along [0.50 1 −0.17] cost 0.51 meV per magnetic atom more, and along [0.50 1 0.72], the hardest, 0.91. The barrier between the first two is K = 2.66 MJ/m³, to within about 0.09 from the k-points and how they are summed. The order has less symmetry than the crystal, and this is for the domain whose spins are reversed by the shortest step along [110] and kept by that along a.", "In meV per magnetic atom, the energy along [0.50 1 −0.17] less that along a is made of +0.59 from spin–orbit coupling in second variation with smearing, −0.04 from removing the smearing and −0.05 from the dipolar fields between the atoms (without a sample's shape). Half the change in each element's spin–orbit energy is Nb +0.00, Mn +0.08, Pt +0.49. That splits what two elements cause together equally between them, and would add up to the first part if second order were exact.", "Orbital moments are means over a site's atoms, projected on orthogonalised (Löwdin) atomic orbitals, in second variation, and positive where parallel to the atom's spin.", "The dipolar part is summed over the spin density of the run without spin–orbit coupling. It leaves out each atom's field on itself, taking an atom to be all the points that lie nearest to it.", "In its projected form, r²SCAN sees the spin density only along the direction that is being tested, so a tilt of the spins away from that direction has no exchange field. Symmetry lets the spins cant when they lie along some of these directions. The projected form leaves out the energy of that canting, which can exceed the whole anisotropy, and reverse its sign.", "The finest k-mesh has 1,920 points. The directions' energies are summed on it by tetrahedra, which have no smearing but converge more slowly with the k-mesh. The density, the spin and orbital moments and the elements' shares have a Gaussian smearing of 0.1 eV. The PAW data and the cutoff, of 627 eV, are the defaults of the DFT code.", "The remaining notes are on the crystal's structure and ground state.", "In its magnetic order, a distortion strains the crystal by up to 0.5% and shifts atoms by up to 0.07 Å, which is averaged out in the structure that is given.", "The energy above the hull isn't given."]}, "run_times": {"this_property": ["r²SCAN single point (12 atoms, 240 k-points, spin-polarised): 58 s on 8 vCPUs (Intel Xeon).", "NumPy and SciPy, dipolar sum over the spin density: 4 s on 8 vCPUs (Intel Xeon).", "r²SCAN single point with force-theorem magnetic anisotropy, continued from the converged state (12 atoms, 240 k-points, 1,920-point k-mesh for the non-self-consistent bands, spin-polarised): 8.8 min on 8 vCPUs (Intel Xeon).", "Together these used 79 vCPU-minutes."]}}